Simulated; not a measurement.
{"property": "XPS core-level shifts at a defect", "host": "silicon", "formula": "Si", "space_group": "Fd-3m", "defect": "C on a site of Si next to N on a site of Si", "symbol": "C_Si–N_Si(-1)", "charge": -1, "series": ["Core-level shifts of C in silicon", "Core-level shifts of N in silicon", "Core-level shifts of the host's atoms around a guest on a site of Si next to N on a site of Si in silicon"], "method": "Every value is calculated by DFT, and not measured, in the plane-wave PAW program VASP 6.6.1. The cell has 216 sites, on a lattice from r²SCAN in our DFT code, with one mean-value k-point, a cutoff of 410 eV and the PAW files C, N and Si_GW. The start is the lowest state of this charge in an earlier search of many sites, shapes and spins, in r²SCAN and HSE06. Its relaxation is in the meta-GGA r²SCAN, as a closed shell. That state's bonds, charges and core levels are used to choose at most three atoms, within 5.5 Å of the defect. On that structure, r²SCAN, the screened hybrid HSE06 and the GGA PBEsol give each one's binding energy as the difference of two total energies (ΔSCF), without and with a whole core hole. Its electron leaves the cell, the valence electrons relax, and the atoms and the other core electrons are held. The hole has no spin, and there is no spin–orbit coupling. Such an energy holds a constant of the PAW file, so only its shift is given, from a reference in the same supercell. Our own code aligns each cell with the perfect one by its far atoms' core levels, and takes out the potential of a charged defect's images, as Kumagai and Oba's point charges (Phys. Rev. B 89, 195205) in the crystal's calculated static permittivity. The warm-ups start from neutral atoms' density, which in a charged cell draws a harmless warning from VASP's mixer (BRMIX).", "definitions": "A positive shift is to a higher binding energy. It's that between two peaks of one sample, with one Fermi level, in the limit of few defects. A defect that moves the Fermi level also moves all the peaks together, which isn't counted. A charged defect's own potential is counted, with no screening by free carriers or by a nearby defect of the other sign. The initial-state part is from the Kohn–Sham core level in the ground state, and the screening part is the rest, which is negative where the electrons screen the hole better than at the reference. The final state is the one that an SCF with a closed shell reached, and there are no satellites, widths or intensities. Few atoms lie beside a dilute defect, so a shift doesn't show that its peak could be seen. A small v is a vacancy.", "lab_check": "This method missed its lab check, whose mark was a mean miss of 25%. On 36 shifts of a host's atom with one or two known bonds changed, r²SCAN's mean miss was 0.63 eV, or 56% of the measured shifts' mean size (59% in HSE06 and 52% in PBEsol). Of the 34 that were measured at 0.3 eV or more, it gave 33 the right sign and 1 almost no shift, but it gave the smaller shift of Si–H in silicon the wrong sign. All are lines of O, C, Si, Ge or As, so no metal's line was checked, and none was measured at a lone defect in a bulk crystal. They are of the same bond at a surface, at an interface or in a film, where its strain, screening and charge differ. Our shift was too large in 13 of the 14 where our defect was charged (mostly O–H), and too small in 15 of the 22 where it was neutral. On 6 shifts between two forms of a guest, mostly in heavily doped or implanted samples, r²SCAN's mean miss was 2.55 eV (89%), with every sign right. Most of that miss is from two shifts in SiO₂ between forms of opposite charge, which it made about 2.5 times too large.", "known_error": "In our tests in r²SCAN, a cell about twice as large moved 35 shifts at 16 charged defects by a mean 0.02 eV (1.5% of their mean size) and at most 0.08, and 12 shifts at 6 neutral ones by a mean 0.04 eV (6%) and at most 0.15, at a deep defect in silicon. A cutoff of 600 eV with harder PAW files for the light elements moved 20 shifts by a mean 0.01 eV (0.7%). Like atoms' core levels in the perfect cells differ by up to 0.04 eV, and mostly by under 0.01, so a shift of under 0.1 eV means little. Searching 61 defects again, with three times the random moves, found a lower state at 7 of their 183 stable charges (4%).", "notes": ["With one k-point, atoms that should be alike beside a deep defect in silicon can differ in their places and shifts, and the most shifted of them is the one given. ", "In our tests on a few gas molecules, the frozen core of this PAW file for Si made Si 2p shifts about 10% larger than all-electron ΔSCF's in PySCF with bonds to F or Cl, and about 20% with bonds to O."], "lines": [{"line": "C 1s", "atom": "C1", "which": "the defect's own C", "neighbours_in_r²SCAN": "3 Si at 1.86 to 1.87 Å", "against": "the line of C_Si(0) in the same crystal", "shift_eV": {"r²SCAN": -2.15, "HSE06": -2.27, "PBEsol": -1.98}, "agreement_between_methods": "The three methods agree on the sign. They span 0.29 eV, or 14% of their mean size.", "parts_in_r²SCAN_eV": {"initial_state": -2.07, "screening": -0.08}, "alignment_and_images_included_in_r²SCAN_eV": -0.24, "reference_sites_in_r²SCAN": [{"neighbours": "4 Si at 2.01 to 2.02 Å"}]}, {"line": "N 1s", "atom": "N2", "which": "the defect's own N", "neighbours_in_r²SCAN": "3 Si at 1.83 Å", "against": "the line of N_Si(-1) in the same crystal", "shift_eV": {"r²SCAN": 0.28, "HSE06": 0.3, "PBEsol": 0.21}, "agreement_between_methods": "The three methods agree on the sign. They span 0.09 eV, or 34% of their mean size.", "parts_in_r²SCAN_eV": {"initial_state": 0.15, "screening": 0.13}, "alignment_and_images_included_in_r²SCAN_eV": -0.03, "reference_sites_in_r²SCAN": [{"neighbours": "3 Si at 1.83 Å"}]}, {"line": "Si 2p", "atom": "Si3", "which": "the Si whose bonds the defect changes most, or one of several such, which is on or near a site of its own, 1.8 Å from the nearest part of the defect", "neighbours_in_r²SCAN": "1 N at 1.83 Å and 3 Si at 2.36 to 2.42 Å", "against": "the line of Si in the perfect crystal", "shift_eV": {"r²SCAN": 0.66, "HSE06": 0.68, "PBEsol": 0.57}, "agreement_between_methods": "The three methods agree on the sign. They span 0.11 eV, or 17% of their mean size.", "parts_in_r²SCAN_eV": {"initial_state": 0.58, "screening": 0.08}, "alignment_and_images_included_in_r²SCAN_eV": -0.27, "reference_sites_in_r²SCAN": [{"neighbours": "4 Si at 2.36 Å"}]}], "structure_in_r²SCAN": {"shape": "One C lies 0.53 Å from a 4-fold site of Si, with 3 Si at 1.86 to 1.87 Å. One N lies 0.62 Å from a 4-fold site of Si, with 3 Si at 1.83 Å. Those two atoms are 3.51 Å apart.", "largest_force_eV_per_Å": 0.02, "triplet_above_the_closed_shell_at_this_structure_and_k_point_eV": 0.75, "nearest_and_most_shifted_atoms": {"columns": "atom, x, y and z (Å from the defect's middle), and initial-state shift (eV; C 1s, N 1s and Si 2p) from its own site in the perfect crystal, or for one of the defect's own atoms from its reference", "rows": ["C1 -1.013 1.015 1.013 -2.07", "N2 1.013 -1.015 -1.013 +0.15", "Si3 1.882 -1.883 0.342 +0.58", "Si4 -0.341 -1.883 -1.883 +0.58", "Si5 1.882 0.344 -1.882 +0.58", "Si6 -1.933 1.931 -0.321 -0.14", "Si7 0.321 1.931 1.933 -0.14", "Si8 -1.933 -0.323 1.933 -0.14", "Si9 0.705 -3.381 -3.379 -0.33", "Si10 3.379 -3.380 -0.704 -0.33", "Si11 3.380 -0.705 -3.379 -0.33", "Si12 -0.730 3.429 3.431 -0.49", "Si13 -3.430 3.429 0.730 -0.49", "Si14 -3.429 0.730 3.429 -0.49", "Si15 -1.922 -0.647 -3.238 -0.13", "Si16 3.238 -0.647 1.922 -0.13", "Si17 -2.096 4.804 2.096 -0.35", "Si18 -4.806 2.094 2.096 -0.35"]}, "references": {"C_Si(0)": "One C lies on a 4-fold site of Si, with 4 Si at 2.01 to 2.02 Å.", "N_Si(-1)": "One N lies 0.76 Å from a 4-fold site of Si, with 3 Si at 1.83 Å."}, "primitive_cell_Å": ["0.0000 2.7221 -2.7221", "-2.7221 -2.7221 0.0000", "0.0000 2.7221 2.7221"], "supercell_matrix": [[-3, -6, -3], [-3, 0, 3], [-3, 0, -3]], "nearest_image_Å": 16.3}, "run_times": ["r²SCAN relaxation in VASP, with core levels and a triplet's single point, 2 runs (216 atoms): 1,360 to 1,553 s each on 16 vCPUs (AMD EPYC, Intel Xeon).", "r²SCAN relaxation of the perfect cell in VASP, with core levels and Bader charges (216 atoms): 645 s on 16 vCPUs (AMD EPYC).", "r²SCAN relaxation in VASP, with core levels, a triplet's single point and Bader charges (216 atoms): 1,351 s on 16 vCPUs (AMD EPYC).", "r²SCAN single point in VASP, and its Bader charges in critic2 (216 atoms): 600 s on 16 vCPUs (AMD EPYC).", "r²SCAN single points without a core hole and with each, in VASP, from a semilocal warm-up, 4 runs (216 atoms): 972 to 2,236 s each on 16 vCPUs (AMD EPYC).", "HSE06 single point without a core hole, in VASP, from a semilocal warm-up, 4 runs (216 atoms): 1,360 to 3,170 s each on 16 vCPUs (AMD EPYC).", "HSE06 single point with a core hole, in VASP, from a semilocal warm-up, 6 runs (216 atoms): 1,426 to 2,386 s each on 16 vCPUs (AMD EPYC, Intel Xeon).", "PBEsol single points without a core hole and with each, in VASP, from a semilocal warm-up, 4 runs (216 atoms): 415 to 1,396 s each on 16 vCPUs (AMD EPYC).", "PBEsol single point without a core hole, in VASP, from a semilocal warm-up (216 atoms): 205 s on 16 vCPUs (AMD EPYC)."]}